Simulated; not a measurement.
{"formula": "Ba4ZrTi3O12", "space_group": "I4mm", "property": "second-order optical susceptibility", "method": {"name": "r²SCAN perturbation theory to third order, for the electrons at low frequency with the ions held", "program": "The DFT code, with our own scripts for the figures over directions", "known_error": "In our tests on 17 crystals with gaps over 1.5 eV in r²SCAN, a main entry was typically 15% from the one measured with infrared light and at worst 3 times it, in NaNO₂, and small entries were far rougher."}, "notes": ["The response has local fields but no excitons, and keeps r²SCAN's own gap, which is about 2.5 eV on its k-mesh, though a mesh can miss the band edges.", "d is half of χ⁽²⁾, in Voigt's notation with x, y and z along a, b and c. Symmetry, and Kleinman's at low frequency, gives the entries that aren't listed, and all change sign in the inverted crystal.", "A powder's d is Kurtz and Perry's root mean square over orientations, which ignores phase matching. The largest d is a size, without its sign.", "The remaining notes are on the crystal's structure and ground state.", "The gap in r²SCAN is typically 20 to 30% too narrow, by our tests."], "caution": "Some of these results are doubtful; see the notes after them.", "values": {"powder_d_pm_per_V": 6.76, "largest_d_with_pump_and_harmonic_polarised_alike_pm_per_V": 8.1, "light_polarised_for_that_d": "at θ = 45° from z, at any φ", "d_pm_per_V": {"d31": 5.79, "d33": 5.54}, "refractive_indices_for_light_polarised": {"across c": 2.325, "along c": 2.241}, "miller_ratio_pm_per_V": 0.086}, "structure": {"cell": {"a": 8.073, "c": 8.209}, "sites": [["Ba", "8c", 0.2493, 0.2493, 0], ["Zr", "2a", 0, 0, 0.2525], ["Ti", "2a", 0, 0, 0.7505], ["Ti", "4b", 0, 0.5, 0.2376], ["O", "2a", 0, 0, -0.0004], ["O", "2a", 0, 0, 0.5147], ["O", "4b", 0, 0.5, 0.0163], ["O", "8d", 0.2496, 0, 0.7561], ["O", "8d", 0.2585, 0, 0.2594]], "relaxed_in": "r²SCAN", "starting_structure": "an ordered model of a disordered alloy, made by putting other elements into a structure from the Materials Project or the Crystallography Open Database and relaxing it with the learned potential PET-OMat"}, "ground_state": {"method": "r²SCAN", "program": "dft", "energy_above_hull_meV_per_atom": 7, "magnetic_order": "none"}, "notes_on_the_results": {"notes": ["Miller's ratio is the powder's d over the cube of the mean linear susceptibility. The run bounds its own numerical error at 0.01 pm/V in an entry of d.", "A vibration at Γ is imaginary, at 235i cm⁻¹, so in r²SCAN the crystal would distort, unless zero-point motion or heat holds it. The values are for the structure as it stands."]}, "run_times": {"this_property": ["r²SCAN DFPT Raman tensors and χ⁽²⁾ with their ground state (20 atoms, 4×4×4 k-mesh, 4×4×4 k-mesh for the density and further k-points of its own for the field's response): 1.7 min on 16 vCPUs (AMD EPYC)."]}}